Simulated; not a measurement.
{"formula": "Y6Mg2ON", "space_group": "Fm-3m", "property": "Bader charges", "method": {"name": "r²SCAN, with Bader's analysis of the density", "program": "our DFT code", "known_error": "In our tests on over 100 crystals, our DFT code's and VASP's mean charges of an element differed by 0.01 e in the median, and by about 0.3 e at most, in perchlorates, where our DFT code's match a calculation with all the electrons."}, "notes": ["A Bader charge is not an oxidation state: in a salt it's usually smaller, and in an alloy it also counts how the atoms share the space.", "Our own script averages the atoms' charges, and gives any maximum of the density on a bond between two like atoms of a non-metal or metalloid to those atoms.", "Electrons between the atoms, as in an electride, count as an atom's unless the density has a maximum there."], "structure": {"cell": {"a": 9.719}, "sites": [["Y", "24e", 0.2522, 0, 0], ["Mg", "8c", 0.25, 0.25, 0.25], ["O", "4a", 0, 0, 0], ["N", "4b", 0.5, 0.5, 0.5]], "relaxed_in": "r²SCAN", "starting_structure": "a calculated one from the Alexandria database"}, "values": {"mean_charges_e": {"Y": 1.02, "Mg": -1.18, "O": -1.6, "N": -2.13}, "mean_basin_volumes_Å3": {"Y": 22.4, "Mg": 32.4, "O": 14.1, "N": 16.4}}, "ground_state": {"method": "r²SCAN", "program": "our DFT code", "energy_above_hull_meV_per_atom": 9, "magnetic_order": "none"}, "run_times": {"this_property": ["Our DFT code, r²SCAN single point with Bader charges (10 atoms, 7×7×7 k-mesh): 22 s on 4 vCPUs (AMD EPYC)."]}}